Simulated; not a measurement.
{"formula": "Sr3Os2O9", "space_group": "R-3m", "property": "Bader charges", "method": {"name": "r²SCAN, with Bader's analysis of the density", "program": "our DFT code", "known_error": "In our tests on over 100 crystals, our DFT code's and VASP's mean charges of an element differed by 0.01 e in the median, and by about 0.3 e at most, in perchlorates, where our DFT code's match a calculation with all the electrons."}, "notes": ["Sites are numbered by element in the order of the structure's list, and are given only where an element's atoms differ by 0.05 e or more.", "A Bader charge is not an oxidation state: in a salt it's usually smaller, and in an alloy it also counts how the atoms share the space.", "Our own script averages the atoms' charges, and gives any maximum of the density on a bond between two like atoms of a non-metal or metalloid to those atoms.", "Electrons between the atoms, as in an electride, count as an atom's unless the density has a maximum there.", "The values leave out spin–orbit coupling.", "The remaining notes are on the crystal's structure and ground state.", "Without a U, r²SCAN can turn an insulating oxide or halide with moments into a metal.", "The magnetic orders were compared without spin–orbit coupling, which is strong on Os, and can change which is lowest.", "r²SCAN can give a metal moments that are too large, or that the real one lacks, and can choose the wrong order."], "structure": {"cell": {"a": 5.517, "c": 20.031}, "sites": [["Sr", "3a", 0, 0, 0], ["Sr", "6c", 0, 0, 0.2097], ["Os", "6c", 0, 0, 0.3931], ["O", "9e", 0.5, 0, 0], ["O", "18h", 0.1645, 0.8355, 0.5593]], "relaxed_in": "r²SCAN", "starting_structure": "a calculated one, made by putting other elements into a structure from the Materials Project or the Crystallography Open Database and relaxing it with the learned potential PET-OMat"}, "values": {"mean_charges_e": {"Sr": 1.66, "Os": 2.51, "O": -1.11}, "charges_of_unlike_sites_e": {"O1": -1.2, "O2": -1.07}, "mean_basin_volumes_Å3": {"Sr": 15.6, "Os": 9.8, "O": 12.1}}, "ground_state": {"method": "r²SCAN", "program": "our DFT code", "energy_above_hull_meV_per_atom": 0, "magnetic_order": "antiferromagnetic"}, "run_times": {"this_property": ["Our DFT code, r²SCAN single point with Bader charges (28 atoms, 392 k-points, spin-polarised): 90 s on 16 vCPUs (Intel Xeon)."]}}